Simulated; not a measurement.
{"formula": "NaCeP2Se6", "space_group": "P2_1/c", "property": "a calculation that gave no result", "of": "relaxed structure and ground state", "method": {"name": "B3LYP", "program": "The DFT code and perhaps", "in_general": "The crystal is relaxed with density functional theory in a plane-wave PAW code, using B3LYP, a hybrid functional that was fitted to molecules, with a fifth of exact exchange, with spin. DFT starts from a learned potential's guess (PET-MAD or PET-OMat) where that lies near the starting structure, and from the starting structure too where the guess goes far. A few collinear magnetic orders are tried wherever a moment survives, and the relaxation keeps the starting symmetry unless such an order lowers it. All this is at 0 K, for perfectly ordered crystals, without zero-point energy, spin–orbit coupling, a Hubbard U or long-range dispersion forces. Here r²SCAN relaxes each crystal first and searches its magnetic orders. B3LYP then relaxes it again on a coarser k-mesh, and its energy is corrected to the usual mesh by the change that r²SCAN shows between the two. In HSE06, where we tested it, that leaves an error of about 2 meV per atom in an insulator, and up to 20 in a metal. Where both functionals give a crystal no moments and a gap of over 0.15 eV, and r²SCAN shows that the coarser mesh displaces its structure, that is corrected in the same way."}, "notes": ["Its times may leave out other runs that it had begun."], "structure": {"relaxed_in": null, "starting_structure": "a measured one from the Crystallography Open Database", "before_relaxation": {"space_group": "P2_1/c", "cell": {"a": 12.142, "b": 7.698, "c": 11.74, "beta": 111.55}, "sites": [["Na", "4e", 0.1402, 0.1071, 0.3767], ["Ce", "4e", 0.3431, 0.6059, 0.5885], ["P", "4e", 0.1934, 0.6123, 0.249], ["P", "4e", 0.3186, 0.0991, 0.7478], ["Se", "4e", 0.0863, 0.5017, 0.3432], ["Se", "4e", 0.1132, 0.7015, 0.0594], ["Se", "4e", 0.2031, 0.2074, 0.1269], ["Se", "4e", 0.3101, 0.6794, 0.8541], ["Se", "4e", 0.4062, 0.1951, 0.9365], ["Se", "4e", 0.4485, 0.5257, 0.182]]}}, "notes_on_the_results": {"notes": ["It was stopped before it finished."]}, "run_times": {"this_calculation": ["The learned potential PET-MAD, first guess at the structure, which DFT may not use (40 atoms): 13 s on 4 vCPUs (Intel Xeon).", "r²SCAN single point, 20 runs: from 41 s (40 atoms, 18 k-points, light settings) to 48 min (80 atoms, 30 k-points, spin-polarised) on 16 vCPUs, summing to 2.0 h.", "r²SCAN single point, 3 runs (spin-polarised): from 6.0 min (40 atoms, 60 k-points) to 22 min (80 atoms, 30 k-points) on 32 vCPUs (AMD EPYC), summing to 35 min.", "r²SCAN relaxation (40 atoms, 24 k-points, spin-polarised, 8 steps): 13 min on 16 vCPUs (AMD EPYC).", "B3LYP single point, 2 runs (40 atoms, 2 k-points, spin-polarised): 39 to 55 min each on 16 vCPUs (AMD EPYC).", "PBEsol+U single point, with its SCF unconverged, 3 runs (40 atoms, 4 k-points, spin-polarised): 8.7 to 12 min each on 4 vCPUs, summing to 30 min.", "PBEsol+U single point (40 atoms, 4 k-points, spin-polarised): 6.1 min on 16 vCPUs (AMD EPYC).", "PBEsol+U single point (40 atoms, 4 k-points, spin-polarised): 3.7 min on 4 vCPUs (AMD EPYC).", "PBEsol+U search for the lowest filling of the orbitals (40 atoms, 4 k-points, spin-polarised, light settings): 4.0 min on 4 vCPUs (AMD EPYC).", "B3LYP relaxation, unfinished (40 atoms, 2 k-points, spin-polarised): 5.0 h on 16 vCPUs (AMD EPYC).", "Together these used 163 vCPU-hours."]}}